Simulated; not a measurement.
{"formula": "LaAg4In8", "space_group": "I4/mmm", "property": "Bader charges", "method": {"name": "r²SCAN, with Bader's analysis of the density", "program": "our DFT code", "known_error": "In our tests on over 100 crystals, our DFT code's and VASP's mean charges of an element differed by 0.01 e in the median, and by about 0.3 e at most, in perchlorates, where our DFT code's match a calculation with all the electrons."}, "notes": ["A Bader charge is not an oxidation state: in a salt it's usually smaller, and in an alloy it also counts how the atoms share the space.", "Our own script averages the atoms' charges, and gives any maximum of the density on a bond between two like atoms of a non-metal or metalloid to those atoms.", "Electrons between the atoms, as in an electride, count as an atom's unless the density has a maximum there."], "structure": {"cell": {"a": 9.979, "c": 5.942}, "sites": [["La", "2a", 0, 0, 0], ["Ag", "8f", 0.25, 0.25, 0.25], ["In", "8i", 0.3458, 0, 0], ["In", "8j", 0.2849, 0.5, 0]], "relaxed_in": "r²SCAN", "starting_structure": "a calculated one from the Alexandria database"}, "values": {"mean_charges_e": {"La": 1.4, "Ag": -0.35, "In": 0.0}, "mean_basin_volumes_Å3": {"La": 25.6, "Ag": 20.6, "In": 23.5}}, "ground_state": {"method": "r²SCAN", "program": "our DFT code", "energy_above_hull_meV_per_atom": 36, "magnetic_order": "none"}, "run_times": {"this_property": ["Our DFT code, r²SCAN single point with Bader charges (13 atoms, 320 k-points): 42 s on 4 vCPUs (Intel Xeon)."]}}